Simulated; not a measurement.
{"formula": "BaSrYWO6", "space_group": "P-1", "property": "band gap and magnetic moments under pressure", "method": {"name": "r²SCAN+U (U = 3 eV on W), from cells of slightly less and more volume with the shape and atoms relaxed, at 0 K", "program": "dft", "known_error": "In our tests of r²SCAN on nine mostly stiff crystals without moments, the gap's dE/d ln V was on average 1.0 eV from the measured one and its dE/dP 7 meV per GPa, though a soft crystal's error per GPa can be many times that, and those tests say nothing of a magnet's slopes."}, "notes": ["The slopes leave out spin–orbit coupling, which can change them.", "The remaining notes are on the crystal's structure and ground state.", "The gap in r²SCAN+U may be too narrow, but a U on Mo or W can also open a gap in a crystal that is really a metal.", "The magnetic orders were compared without spin–orbit coupling, which is strong on W, and can change which is lowest.", "r²SCAN+U can choose the wrong magnetic order, or give one to a crystal that really has none.", "A U can give moments to a compound with one d electron that really has none, as it does the metal SrVO₃, and VO₂, whose ions really pair."], "caution": "Some of these results are doubtful; see the notes after them.", "values": {"gap_slope_with_pressure_meV_per_GPa": null, "gap_slope_with_log_volume_eV": null, "least_direct_gap_slope_with_log_volume_eV": 0.04, "log_moment_slope_with_log_volume": 0.57, "hydrostatic_bulk_modulus_GPa": 144}, "structure": {"cell": {"a": 5.879, "b": 5.874, "c": 8.397, "alpha": 90.49, "beta": 90.01, "gamma": 90.19}, "sites": [["Ba", "2i", 0.0113, 0.4962, 0.2524], ["Sr", "2i", 0.4807, 1.005, 0.7522], ["Y", "1a", 0, 0, 0], ["Y", "1h", 0.5, 0.5, 0.5], ["W", "1b", 0, 0, 0.5], ["W", "1e", 0.5, 0.5, 0], ["O", "2i", 0.0382, 0.0356, 0.7375], ["O", "2i", 0.2131, 0.7366, 0.512], ["O", "2i", 0.2421, 0.7002, 0.9894], ["O", "2i", 0.2591, 0.1975, 0.4641], ["O", "2i", 0.2985, 0.2266, 0.0363], ["O", "2i", 0.5201, 0.5554, 0.2374]], "relaxed_in": "r²SCAN+U (U = 3 eV on W)", "starting_structure": "a calculated one from the Materials Project"}, "ground_state": {"method": "r²SCAN+U", "program": "dft", "energy_above_hull_meV_per_atom": 28, "band_gap_eV": 1.33, "band_gap_with_spin_orbit_eV": 1.3, "magnetic_order": "antiferromagnetic"}, "notes_on_the_results": {"notes": ["With 2% less and more volume (steps of 0.02 in ln V), and the shape and atoms relaxed, in the same magnetic order, the pressure changes by +3.01 and −2.77 GPa, which is a bulk modulus of 144 GPa. Each 1% of volume changes a by 0.35%, b by 0.29% and c by 0.36%, and the angles too.", "The r²SCAN+U gap changes by −30 meV when squeezed and by +14 meV when stretched. Those make no single slope. The squeezed side alone gives a dE/d ln V of 1.51 eV and the stretched side 0.68, and neither counts as a result.", "The least direct gap changes by +3 meV when squeezed and by +4 meV when stretched, so its dE/d ln V is 0.04 eV and its dE/dP is −0.2 meV per GPa. The two sides differ, so that slope is rough.", "The integral of the spin density's size, which is 0.11 μB per atom, changes by −1.28% when squeezed and by +0.99% when stretched, so d ln m/d ln V is 0.57.", "A slope of under 1 eV in the volume is within the method's error, so even its sign is unsure.", "The remaining notes are on the crystal's structure and ground state.", "The lowest calculated mixture of competing phases rests on the fitted energy of W, with which that metal's compounds are usually off by 0.1 eV for each of its atoms, and seldom by over 0.3. Alloys and other metal-rich compounds of W are left out in r²SCAN+U, and one of them might lower the mixture."]}, "run_times": {"this_property": ["r²SCAN+U relaxation in a fixed cell, 11 runs (40 atoms, 80 k-points, spin-polarised): from 4.4 min (6 steps) to 8.5 min (8 steps) on 16 vCPUs (AMD EPYC), summing to 65 min.", "r²SCAN+U single point with band energies, 3 runs (40 atoms, 80 k-points, spin-polarised): from 1.7 min (bands at 51 k-points) to 2.1 min (bands at 50 k-points) on 16 vCPUs (AMD EPYC), summing to 5.9 min.", "Together these used 19 vCPU-hours."]}}